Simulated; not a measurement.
{"formula": "TiFe4Pd", "space_group": "F-43m", "property": "orbital make-up of the electronic states", "method": {"name": "r²SCAN, with Löwdin's projections of the states", "program": "our DFT code", "known_error": "In our tests on 61 crystals, our DFT code and VASP agreed within 0.05 eV on a centre and 1 point on a share nine times in ten, but another choice of orbitals often changes a share by 10 to 60% of itself, and typically moves a centre by 0.1 eV, or by 0.3 for an early metal's d and 0.7 for a metal's p."}, "notes": ["Our DFT code projects the states on free atoms' orbitals, made orthogonal by Löwdin's method, and our own script averages over energy, so counts and shares are approximate.", "A shell's centre is the mean energy of the middle 80% of its filled states, over all its element's atoms, and its marks are the means around their 10% and 90% points. Its count includes its share of the bonds, so a formally empty shell has one too.", "Energies are from the Fermi level, and states are counted down to −12 eV, or −17 for Ti 3d. A shell may have gaps between its marks, so its centre is a mean and needn't be a level. Weight in a distant band can pull a mark far out, and the centre too.", "Densities of states are of both spins, and are converged to about 5%, except beside narrow peaks and in dips. Those at the Fermi level are averaged over about 0.1 eV, so beside a steep edge they take in its tail.", "The rest of the states lies in shells that aren't named, such as most elements' outer s, or in no orbital, as between the atoms. Most metals' empty p shells aren't projected on, so their neighbours' counts and shares take in part of that weight.", "The remaining notes are on the crystal's structure and ground state.", "r²SCAN puts the magnetic metals Cr, Fe and Co too low in energy beside many of their compounds, so one that has been made can seem unstable, most of all where that element is among its competing phases.", "r²SCAN can give a metal moments that are too large, or that the real one lacks, and can choose the wrong order."], "structure": {"cell": {"a": 6.808}, "sites": [["Ti", "4a", 0, 0, 0], ["Fe", "16e", 0.6255, 0.6255, 0.6255], ["Pd", "4c", 0.25, 0.25, 0.25]], "relaxed_in": "r²SCAN", "starting_structure": "a calculated one from the Alexandria database"}, "values": {"filled_shells": {"Ti 3d": {"electrons_per_atom": 2.9, "centre_eV": -1.8, "lower_mark_eV": -4.4, "upper_mark_eV": -0.2}, "Fe 3d": {"electrons_per_atom": 6.8, "centre_eV": -2.52, "lower_mark_eV": -4.6, "upper_mark_eV": -0.8}, "Pd 4d": {"electrons_per_atom": 9.3, "centre_eV": -3.34, "lower_mark_eV": -4.7, "upper_mark_eV": -1.5}}, "states_at_the_fermi_level_per_eV_per_atom": 0.87, "mean_states_per_eV_per_atom_in_ranges_from_the_fermi_level": {"−1.5 to 0 eV": 1.16, "−0.3 to 0 eV": 0.93, "0 to 0.3 eV": 0.47, "0 to 1.5 eV": 0.7}, "shares_at_the_fermi_level_percent": {"Fe 3d": 55, "Ti 3d": 23, "Pd 4d": 9, "the rest": 13}, "states_at_the_fermi_level_per_eV_per_atom_of_its_element": {"Ti 3d": 1.21, "Fe 3d": 0.71, "Pd 4d": 0.46}}, "ground_state": {"method": "r²SCAN", "program": "our DFT code", "energy_above_hull_meV_per_atom": 93, "magnetic_order": "ferrimagnetic"}, "notes_on_the_results": {"notes": ["Within 1.5 eV of the Fermi level the density of states, per eV and atom and averaged over about 0.1 eV, is highest (2.22) at the lower end of that range. Within 1.5 eV of the Fermi level it is lowest (0.37) at +0.20 eV."]}, "run_times": {"this_property": ["Our DFT code, r²SCAN single point with density of states (6 atoms, 9×9×9 k-mesh, 17×17×17 k-mesh for the density of states, spin-polarised): 58 s on 4 vCPUs (AMD EPYC)."]}}